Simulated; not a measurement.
{"formula": "BaTh(PO4)2", "space_group": "C2", "property": "refractive index and optical absorption", "method": {"name": "r²SCAN by independent particles, moved to HSE06's gap, without excitons, local fields, phonons or spin–orbit coupling", "program": "dft", "known_error": "In our tests on 54 crystals with direct gaps over 1.2 eV, it missed the refractive index measured below the gap by 3% on average, while Abbe numbers were about a quarter too high, and absorption near the edge was often only half the measured."}, "notes": ["The onsets share the error of HSE06's gap. In our tests on 19 crystals other than halides to which it gave over 6 eV, HSE06 missed the measured gap, mostly an edge of absorption, by 0.65 eV on average, and was usually too narrow.", "Coordinates of k are in the reciprocal axes of the conventional cell.", "The remaining notes are on the crystal's structure and ground state.", "The gap in r²SCAN is typically 20 to 30% too narrow, by our tests."], "values": {"refractive_index_at_long_wavelengths": 1.7, "electronic_permittivity": 2.88, "refractive_index_at_589_nm": 1.71, "refractive_index_at_589_nm_by_polarisation": {"nearly perpendicular to the bc plane": 1.68, "along b": 1.72, "at 5° from c": 1.73}, "birefringence_at_long_wavelengths": 0.052, "birefringence_at_589_nm": 0.054, "abbe_number": 70, "onset_of_direct_absorption_at_1_per_μm_eV": 7.26, "onset_above_band_gap_eV": 0.12, "onset_of_direct_absorption_at_10_per_μm_eV": 7.52, "direct_absorption_at_589_nm_per_μm": 0, "efficiency_of_an_ideal_solar_cell_0.5_μm_thick_by_direct_absorption_percent": 0.0}, "structure": {"cell": {"a": 7.874, "b": 5.171, "c": 8.612, "beta": 92.91}, "sites": [["Ba", "2a", 0, 0, 0], ["Th", "2b", 0, 0.0429, 0.5], ["P", "4c", 0.1057, 0.4784, 0.2662], ["O", "4c", 0.0523, 0.3013, 0.7248], ["O", "4c", 0.0582, 0.7629, 0.2957], ["O", "4c", 0.1822, 0.4473, 0.1099], ["O", "4c", 0.2207, 0.3823, 0.4087]], "relaxed_in": "r²SCAN", "starting_structure": "a calculated one from the Open Quantum Materials Database"}, "ground_state": {"method": "r²SCAN", "program": "dft", "energy_above_hull_meV_per_atom": 23, "magnetic_order": "none"}, "notes_on_the_results": {"notes": ["Every transition is moved up by 1.56 eV, which makes the least direct gap 7.23 eV, as in HSE06. The band gap in HSE06 is 7.15 eV, and without phonons nothing is absorbed between the two.", "The transition across r²SCAN's least direct gap, at a point near k = (0.07, 0.32, −0.45), is weak: its Kane energy 2|p|²/m is 0.01 eV, as a mean over polarisations. The first transition at that point whose mean Kane energy is 1 eV or more lies 2.81 eV higher.", "The polarisations' onsets lie close together: their spread, from where one reaches 1 per μm to where all do, is 0.03 eV.", "Up to 14 eV, the mean ε₂, smoothed by 0.1 eV, has peaks of 1.2 at 8.0 eV, 3.6 at 10.3 eV and 4.0 at 12.1 eV.", "The remaining notes are on the crystal's structure and ground state.", "The crystal lies 23 meV per atom above another structure of this formula, one from the Materials Project in space group C2/c."]}, "run_times": {"this_property": ["HSE06 single point with band energies (12 atoms, 36 k-points, bands at 8 k-points): 29 s on 16 vCPUs (Intel Xeon).", "r²SCAN single point with independent-particle optics (12 atoms, 96 k-points, 24-point k-mesh for the optics, 98 bands, k·p interpolation between the k-points): 94 s on 4 vCPUs (Intel Xeon).", "r²SCAN single point with independent-particle optics (12 atoms, 96 k-points, 1 k-point for the optics, 43 empty bands): 41 s on 4 vCPUs (Intel Xeon).", "Together these used 17 vCPU-minutes."]}}